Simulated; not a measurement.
{"formula": "C11H11Br2N2Sb", "space_group": "P2_1/m", "property": "Mössbauer parameters", "of": {"nucleus": "121Sb"}, "method": {"name": "r²SCAN+rVV10", "program": "dft", "known_error": "In our tests its isomer shifts missed 16 measured ones by 0.5 mm/s on average, and its quadrupole couplings missed 83 measured ones of various elements, three of them Sb's, by 10% in the median."}, "notes": ["The parameters are for atoms at rest. Velocities are for the γ ray of 37.13 keV. The coupling is eQVzz, for the ground level's tabulated quadrupole moment Q of −543 mb (Stone, IAEA, INDC(NDS)-0833, 2021).", "The isomer shift is against InSb, from the density at the nucleus by a straight line that is fitted to the measured shifts of 16 sites. In our tests that line put InSb itself at +0.47 mm/s, and not at zero. How well it ranks similar crystals hasn't been tested.", "Spin–orbit coupling is left out, which can move the gradients at and beside Sb. In our tests it moved some heavy elements' by next to nothing, and Bi's in Bi₂Se₃ by over half.", "The remaining notes are on the crystal's structure and ground state.", "In a crystal of molecules, the gap in r²SCAN+rVV10 was typically 35 to 45% narrower than by G₀W₀ in our tests."], "structure": {"cell": {"a": 5.639, "b": 16.418, "c": 6.989, "beta": 97.15}, "sites": [["N", "4f", 0.1374, 0.1683, 0.1591], ["H", "2e", 0.1397, 0.25, 0.628], ["H", "4f", 0.0169, 0.5274, 0.2425], ["H", "4f", 0.0384, 0.6955, 0.2208], ["H", "4f", 0.291, 0.0611, 0.0814], ["H", "4f", 0.2969, 0.5391, 0.5856], ["H", "4f", 0.3138, 0.6885, 0.5717], ["C", "2e", 0.0682, 0.25, 0.7652], ["C", "4f", 0.0001, 0.5382, 0.7518], ["C", "4f", 0.0266, 0.7052, 0.7461], ["C", "4f", 0.1533, 0.0869, 0.1586], ["C", "4f", 0.1729, 0.5753, 0.6564], ["C", "4f", 0.1845, 0.6595, 0.6514], ["Sb", "2e", 0.3733, 0.25, 0.9793], ["Br", "4f", 0.4895, 0.6125, 0.2244]], "relaxed_in": "r²SCAN+rVV10", "starting_structure": "a measured one from the Crystallography Open Database"}, "values": {"sites": {"Sb": {"isomer_shift_mm_per_s": -5.22, "quadrupole_coupling_mm_per_s": 30.3, "Vzz_1e21_V_per_m2": -69.1, "asymmetry": 0.03, "Vzz_axis": "towards a neighbouring C"}}}, "ground_state": {"method": "r²SCAN+rVV10", "program": "dft", "energy_above_hull_meV_per_atom": 211, "magnetic_order": "none"}, "notes_on_the_results": {"notes": ["By Löwdin's projections, Sb's valence shell holds 1.78 s and 2.27 p electrons, of which the p orbital along the axis of Vzz holds 1.04 electrons, and the two across it 0.61 each on average. These counts move charge from anions to cations, so they compare only between sites with like neighbours, and to about 0.03 electron. In our tests such counts followed large changes of a gradient, but not always those of about 10%. In a few test crystals an s electron was worth about −19 mm/s of shift, and a p electron +1."]}, "run_times": {"this_property": ["r²SCAN+rVV10 single point with electric field gradients (54 atoms, 72 k-points): 22 s on 16 vCPUs (AMD EPYC).", "r²SCAN+rVV10 single point (54 atoms, 72 k-points): 34 s on 16 vCPUs (AMD EPYC).", "Together these used 15 vCPU-minutes."]}}